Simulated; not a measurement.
{"formula": "Co3MnSe4", "space_group": "P-43m", "property": "infrared spectrum", "method": {"name": "r²SCAN+U (U = 2.3 eV on Co and 1.7 eV on Mn), from the harmonic vibrations at Γ and the Born charges, with those charges from Berry phases, and with the electronic permittivity in PBEsol+U (U = 3.32 eV on Co and 3.9 eV on Mn)", "program": "dft", "known_error": "In our tests of r²SCAN on 200 measured infrared and Raman lines of 41 crystals, half of the frequencies were within 1.6% and nine in ten within 7%, soft ones worst, but no intensity was compared with a measurement; none of those tests was on a magnet or was in r²SCAN+U."}, "notes": ["By symmetry, the optical modes are A1 + E, seen in Raman spectra alone; 4T2, seen in both Raman and infrared spectra; and 2T1, seen in neither.", "Only a few kinds of bond are examined in naming a mode's motion, so it may also stretch others.", "The magnetic order has less symmetry than the atoms, and the modes are averaged over its domains, so any splitting that it causes is left out.", "The lines are at their harmonic, transverse frequencies. Stability away from Γ wasn't calculated. Intensities are areas, averaged over directions and for a mole of the formula as it's written. A relative one has the largest as 100, and is null where symmetry forbids the line. Only the main shares of the kinetic energy are given.", "The remaining notes are on the crystal's structure and ground state.", "r²SCAN's large moments can open a gap in a chalcogenide or pnictide of Fe, Co or Ni that is really a metal, as FeSe is, though a real gap may also be over twice as wide.", "r²SCAN can choose the wrong magnetic order, or give one to a crystal that really has none."], "caution": "The crystal's structure or ground state is in some doubt; see the notes after the results.", "values": {"infrared_active_lines": 4, "strongest_line_cm-1": 222, "its_intensity_km_per_mol": 624, "total_intensity_km_per_mol": 825, "highest_polar_longitudinal_frequency_cm-1": 270, "lines": [{"frequency_cm-1": 80, "symmetry": "T1", "relative_intensity": null, "raman_active": false, "kinetic_energy": "Se 51%, Co 49%"}, {"frequency_cm-1": 119, "symmetry": "T2", "relative_intensity": 4, "raman_active": true, "kinetic_energy": "Se 76%, Mn 19%"}, {"frequency_cm-1": 164, "symmetry": "T2", "relative_intensity": 20, "raman_active": true, "kinetic_energy": "Co 69%, Mn 26%"}, {"frequency_cm-1": 169, "symmetry": "E", "relative_intensity": null, "raman_active": true, "kinetic_energy": "Se 100%"}, {"frequency_cm-1": 183, "symmetry": "A1", "relative_intensity": null, "raman_active": true, "kinetic_energy": "Se 100%"}, {"frequency_cm-1": 195, "symmetry": "T1", "relative_intensity": null, "raman_active": false, "kinetic_energy": "Co 51%, Se 49%", "motion": "stretches Co–Se"}, {"frequency_cm-1": 222, "symmetry": "T2", "relative_intensity": 100, "raman_active": true, "kinetic_energy": "Co 64%, Se 35%", "motion": "stretches Co–Se"}, {"frequency_cm-1": 268, "symmetry": "T2", "relative_intensity": 8, "raman_active": true, "kinetic_energy": "Mn 44%, Co 30%, Se 26%", "motion": "stretches Mn–Se"}]}, "structure": {"cell": {"a": 5.556}, "sites": [["Co", "3c", 0, 0.5, 0.5], ["Mn", "1b", 0.5, 0.5, 0.5], ["Se", "4e", 0.244, 0.244, 0.244]], "relaxed_in": "r²SCAN", "starting_structure": "a calculated one from the Alexandria database"}, "ground_state": {"method": "r²SCAN", "program": "dft", "energy_above_hull_meV_per_atom": 66, "magnetic_order": "antiferromagnetic"}, "notes_on_the_results": {"notes": ["In r²SCAN the gap is under 0.3 eV, so the crystal was relaxed again in r²SCAN+U, with a U of 2.3 eV on Co and 1.7 eV on Mn. These results are for that crystal, and the structure that is given is the one from which it began. The new cell is 9.4% larger, and its gap on the k-mesh is 1.39 eV. HSE06 gave no electronic permittivity. The response to a field didn't converge with the k-points of our usual mesh, and no finer one was run. So PBEsol stood in for HSE06, with a U of 3.32 eV on Co and 3.9 eV on Mn. In our tests PBEsol+U's value was 8 to 34% above HSE06's in seven magnets, and 81% in one with a narrow gap, so it doesn't compare well with another crystal's in HSE06.", "The Born charges, as means over directions and each element's atoms, are 1.48 for Co, 1.41 for Mn and −1.46 for Se. A line's dipole needn't follow from the mean Born charges, since their principal values run from 1.06 to 2.32 for Co and from −1.74 to −0.91 for Se. A flat surface's strongest phonon polariton, at which the permittivity is −1, lies at 235 cm⁻¹.", "In r²SCAN+U the crystal relaxed again to a volume 9% larger than the given structure's. So the given structure's own values may differ.", "The remaining notes are on the crystal's structure and ground state.", "In its magnetic order, a distortion strains the crystal by up to 1.8% and shifts atoms by up to 0.06 Å, which is averaged out in the structure that is given."]}, "run_times": {"this_property": ["r²SCAN+U single point, 4 runs (16 atoms, spin-polarised): from 24 s (16 k-points, light settings) to 52 s (24 k-points) on 4 vCPUs (Intel Xeon), summing to 2.3 min.", "r²SCAN+U single point (16 atoms, 112 k-points, spin-polarised): 34 s on 16 vCPUs (Intel Xeon).", "r²SCAN+U search for the lowest filling of the orbitals, 2 runs (16 atoms, spin-polarised, light settings): 42 s (8 k-points) and 2.4 min (12 k-points) on 4 vCPUs (Intel Xeon).", "r²SCAN+U relaxation (16 atoms, 24 k-points, spin-polarised, 6 steps): 30 s on 16 vCPUs (Intel Xeon).", "r²SCAN+U single point with band energies, 3 runs (16 atoms, 112 k-points, spin-polarised): from 20 s (bands at 20 k-points) to 1.8 min (bands at 71 k-points) on 16 vCPUs, summing to 2.9 min.", "r²SCAN+U finite-difference Γ-point phonons with their ground state (16 atoms, 48 k-points, spin-polarised): 5.5 min on 16 vCPUs (AMD EPYC).", "r²SCAN+U single point with Berry-phase polarisation, 29 runs (16 atoms, 80 k-points, spin-polarised): 24 s to 2.3 min each on 16 vCPUs, summing to 34 min.", "HSE06 single point (16 atoms, 12 k-points, spin-polarised): 4.2 min on 16 vCPUs (AMD EPYC).", "HSE06 DFPT permittivity and Born charges with their ground state (16 atoms, 12 k-points, spin-polarised): 74 min on 32 vCPUs (Intel Xeon).", "PBEsol+U single point, 4 runs (16 atoms, spin-polarised): from 20 s (16 k-points, light settings) to 41 s (24 k-points) on 4 vCPUs (Intel Xeon), summing to 1.9 min.", "PBEsol+U single point (16 atoms, 112 k-points, spin-polarised): 29 s on 16 vCPUs (Intel Xeon).", "PBEsol+U search for the lowest filling of the orbitals, 2 runs (16 atoms, 8 k-points, spin-polarised, light settings): 43 to 77 s each on 4 vCPUs (Intel Xeon).", "PBEsol+U single point with band energies, 2 runs (16 atoms, 112 k-points, spin-polarised): 89 s (bands at 40 k-points) and 2.4 min (bands at 129 k-points) on 16 vCPUs (Intel Xeon).", "PBEsol+U DFPT permittivity and Born charges with their ground state (16 atoms, 72 k-points, further k-points of its own for the field's response, spin-polarised): 7.5 min on 16 vCPUs (Intel Xeon).", "Together these used 56 vCPU-hours."]}}